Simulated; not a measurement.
{"formula": "Pt2Ga", "space_group": "P6_3/mmc", "property": "electric field gradients and quadrupole couplings", "method": {"name": "r²SCAN", "program": "dft", "known_error": "These runs use's own PAW data, which differ from the ground state's."}, "notes": ["The gradients are for atoms at rest. Vzz is the tensor's principal value of largest size. A coupling is the size of eQVzz/h, for the isotope's tabulated quadrupole moment Q (Stone, IAEA, INDC(NDS)-0833, 2021). A site's number counts its element's sites in the structure's order.", "Spin–orbit coupling is left out, which can move the gradients at and beside Pt. In our tests it moved some heavy elements' by next to nothing, and Bi's in Bi₂Se₃ by over half."], "caution": "Some of these results are doubtful; see the notes after them.", "values": {"sites": {"Pt1": {"Vzz_1e21_V_per_m2": -9.16, "asymmetry": 0.0, "Vzz_axis": "along c (towards a neighbouring Pt)"}, "Pt2": {"Vzz_1e21_V_per_m2": 12.9, "asymmetry": 0.0, "Vzz_axis": "along c"}, "Ga": {"Vzz_1e21_V_per_m2": 9.31, "asymmetry": 0.0, "isotope": "69Ga", "quadrupole_coupling_size_MHz": 38.5, "highest_NQR_line_MHz": 19.3}}}, "structure": {"cell": {"a": 4.305, "c": 5.61}, "sites": [["Pt", "2a", 0, 0, 0], ["Pt", "2c", "1/3", "2/3", 0.25], ["Ga", "2d", "1/3", "2/3", 0.75]], "relaxed_in": "r²SCAN", "starting_structure": "a calculated one from the Alexandria database"}, "ground_state": {"method": "r²SCAN", "program": "dft", "energy_above_hull_meV_per_atom": 47, "magnetic_order": "none"}, "notes_on_the_results": {"notes": ["By Löwdin's projections in the DFT code, Pt1's d orbitals hold 9.04 electrons, and dxy + dx²−y² − (dxz + dyz)/2 − dz² is +0.08, with z along the axis of Vzz; Pt2's d orbitals hold 9.05 electrons, and dxy + dx²−y² − (dxz + dyz)/2 − dz² is −0.08, with z along the axis of Vzz. These counts move charge from anions to cations, so they compare only between sites with like neighbours, and to about 0.03 electron. A positive imbalance makes Vzz more positive, but uneven p orbitals, which aren't counted, often outweigh it.", "The gradient at Pt1 and Pt2 is what is left of large parts that cancel.", "At Ga, a coarser mesh of k-points may change the gradient by up to a quarter, or by 0.04 × 10²¹ V/m² where it is small.", "We haven't compared a gradient at Pt1 and Pt2 with measurement, so the known error doesn't cover it.", "The remaining notes are on the crystal's structure and ground state.", "The crystal lies 47 meV per atom above another structure of this formula, one built by analogy with a form of Pt₂Al, in space group Pnma.", "Another structure of this formula, a measured one (COD 1523391) in space group Pmma, lies 44 meV per atom below the crystal."]}, "run_times": {"this_property": ["r²SCAN single point with electric field gradients (6 atoms, 5,415 k-points): 60 s on 4 vCPUs (Intel Xeon).", "r²SCAN single point with electric field gradients on a coarser k-mesh as a check (6 atoms, 2,700 k-points): 14 s on 4 vCPUs (Intel Xeon).", "r²SCAN single point (6 atoms, 1,296 k-points): 30 s on 4 vCPUs (Intel Xeon).", "Together these used 6.9 vCPU-minutes."]}}